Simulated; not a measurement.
{"formula": "Pb2TcBr8", "space_group": "C2/m", "property": "refractive index and optical absorption", "method": {"name": "r²SCAN+rVV10 by independent particles, moved to HSE06's gap, without excitons, local fields, phonons or spin–orbit coupling", "program": "dft", "known_error": "We have no test on magnets, and in our tests on 54 other crystals with direct gaps over 1.2 eV, it missed the refractive index measured below the gap by 3% on average."}, "notes": ["Spin–orbit coupling, which is left out, may change the gap and this spectrum.", "The onsets share the error of HSE06's gap. In our one test on a magnet of a 4d or 5d metal HSE06's gap was about 2 eV wider than the measured one, and in 44 magnetic insulators of 3d metals it missed by 0.7 eV on average.", "The remaining notes are on the crystal's structure and ground state.", "Without a U, the gap in r²SCAN+rVV10 of a compound with moments on an open d shell can be several times too narrow.", "r²SCAN+rVV10 can choose the wrong magnetic order, or give one to a crystal that really has none."], "structure": {"cell": {"a": 11.995, "b": 8.057, "c": 7.568, "beta": 88.96}, "sites": [["Pb", "4h", 0, -0.248, 0.5], ["Tc", "2a", 0, 0, 0], ["Br", "4i", 0.1392, 0, 0.745], ["Br", "4i", 0.3491, 0, 0.3874], ["Br", "8j", 0.1149, 0.2237, 0.1424]], "relaxed_in": "r²SCAN+rVV10", "starting_structure": "a calculated one from the Alexandria database"}, "values": {"refractive_index_at_long_wavelengths": 2.3, "electronic_permittivity": 5.27, "refractive_index_at_589_nm": 2.76, "refractive_index_at_589_nm_by_polarisation": {"nearly perpendicular to the bc plane": 2.41, "along b": 2.59, "at 3° from c": 3.21}, "birefringence_at_long_wavelengths": 0.211, "birefringence_at_589_nm": 0.8, "abbe_number": null, "onset_of_direct_absorption_at_1_per_μm_eV": 2.24, "onset_above_band_gap_eV": 0.01, "onset_of_direct_absorption_at_10_per_μm_eV": 2.26, "direct_absorption_at_589_nm_per_μm": 0, "efficiency_of_an_ideal_solar_cell_0.5_μm_thick_by_direct_absorption_percent": 17.7}, "ground_state": {"method": "r²SCAN+rVV10", "program": "dft", "energy_above_hull_meV_per_atom": 31, "magnetic_order": "antiferromagnetic"}, "notes_on_the_results": {"notes": ["Every transition is moved up by 0.64 eV, which makes the least direct gap 2.24 eV, as in HSE06. That is also its band gap, to within 0.02 eV.", "The transition across r²SCAN+rVV10's least direct gap is weak: its Kane energy 2|p|²/m is 0.13 eV, as a mean over polarisations. The first transition at that point whose mean Kane energy is 1 eV or more lies 1.87 eV higher. But absorption is strong just above that gap, so the transition across the least direct gap doesn't describe the edge.", "The polarisations' onsets lie close together: their spread, from where one reaches 1 per μm to where all do, is 0.02 eV.", "Up to 9 eV, the mean ε₂, smoothed by 0.1 eV, has peaks of 4.3 at 2.4 eV, 3.0 at 3.3 eV and 8.7 at 5.9 eV.", "The mean index doesn't rise from 656 nm to 486, where it is 2.56 and 1.87, so it has no Abbe number.", "Sunlight (AM1.5G) offers 10.2 mA/cm² above the band gap of 2.22 eV, of which a film 500 nm thick on a mirror, with no reflection at its front, absorbs 10.0. With only the radiative loss of a perfect absorber with that gap, a film's efficiency would be 17.7%.", "In a magnet one shift for all transitions is crude, and those within an ion's own shell, which colour many such crystals, are missing. Local fields would lower the index and the absorption most for light polarised perpendicular to its layers. In our tests on four layered semiconductors, that index less the one within the layers was 0.2 to 0.6 too high, so a large birefringence may be half the real one, and a small one many times too small or of the wrong sign. With Pb, spin–orbit coupling could lower the edge by anything from almost nothing to about 1.2 eV, and no value from this spectrum is corrected for that. If p, d or f levels of Pb form a band edge, spin–orbit coupling mixes them, which can brighten a weak or forbidden transition, though not one that parity forbids."]}, "run_times": {"this_property": ["HSE06 single point with band energies (22 atoms, 12 k-points, bands at 9 k-points, spin-polarised): 1.7 min on 32 vCPUs (Intel Xeon).", "r²SCAN+rVV10 single point with independent-particle optics (22 atoms, 72 k-points, 36-point k-mesh for the optics, 235 bands, k·p interpolation between the k-points, spin-polarised): 3.8 min on 16 vCPUs (Intel Xeon).", "r²SCAN+rVV10 single point with independent-particle optics (22 atoms, 72 k-points, 1 k-point for the optics, 54 empty bands, spin-polarised): 2.1 min on 16 vCPUs (Intel Xeon).", "Together these used 2.5 vCPU-hours."]}}